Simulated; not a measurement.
{"material": "Os(0001) on Al₂SiO₅(101) (andalusite structure)", "family": "metal films on oxides and halides", "design": {"metal": "Os(0001)", "substrate": "Al2SiO5(101)"}, "interface": "Os(0001) on Al₂SiO₅(101) (andalusite structure)", "metal_structure": "hcp", "model": "A clean film on a clean face, at 0 K. It is strained to a common cell with at least six of its atoms to a layer, and never to a smaller one or a multiple of that, even where the two lattices match, so it usually meets the face at many different sites. The work of adhesion is the work to part them, or twice the metal's surface energy if that is less. The contact angle follows from it by the Young–Dupré equation.", "method": "r²SCAN+rVV10 with PAW at 450 eV, in the DFT code. The learned potential PET-MAD searched for the face's reconstruction and the film's placing, and DFT relaxed the lowest that it found, with the ceramic's lower half held and the film's outer layers rigid. There is no dipole correction. Each material's crystal and surface energy, and an insulator's band edges, were calculated once beforehand, and aren't among this design's timed runs.", "check_against_measurements": {"summary": "The work of adhesion was compared with published wetting, mostly read at second hand (Harding 1970, Ogino 1973, Li 1992, Gladkikh 2015, and others). Nearly all is of liquid drops, whose works were divided by 0.78, the median ratio of the liquids' measured tensions to the calculated surface energies. On 46 pairs, changes were 0.73 J/m² off, against 0.84 for predicting none, but changes of substrate alone were no better than predicting none, and Fe, Co and Ni on silica came out about 1 J/m² too low. So the least change is supported only for a change of metal. A single contact angle, fitted to all pairs, does better, at 0.60. Pairs that reacted in the laboratory were left out, though some are allowed here, such as Ti on MgO. The angle was not scored, and the height and the barrier are unchecked. Three pairs that were found later, on Y₂O₃ and BaTiO₃, were missed by 0.4 to 0.6 J/m², and leave those figures nearly as they are. Only 16 of the listed crystals were compared, so the rest are unchecked, as are films of Sb, Bi and compounds.", "properties": {"work of adhesion": {"bar": "missed, with an error in a change of 0.73 J/m² where at most 0.45 was allowed, and 73% of signs right where 80% were needed", "least_change_taken_as_resolved": "0.8 J/m²"}}, "failed": {"a work of adhesion's change between two substrates": "an error in a change of 0.68 J/m², against a bar of 0.45 and 0.60 for predicting no change"}}, "work_of_adhesion_J_per_m2": 1.02, "work_to_part_J_per_m2": 1.02, "work_to_part_before_sides_relax_J_per_m2": 2.0, "work_to_part_by_PET_MAD_J_per_m2": 0.52, "given_back_as_sides_relax_J_per_m2": {"film": 0.06, "ceramic": 0.92}, "contact_angle_degrees": 136, "metal_surface_energy_J_per_m2": 3.64, "ceramic_surface_energy_mean_of_both_faces_J_per_m2": 1.45, "first_layer_above_highest_ceramic_atom_angstrom": 1.99, "first_layer_to_nearest_ceramic_atom": {"Os–O": {"least_angstrom": 2.04, "mean_angstrom": 2.88, "film_atoms": 12, "film_atoms_near_the_least": 4, "near_means_within_angstrom": 0.35}, "Os–Si": {"least_angstrom": 3.19, "mean_angstrom": 3.84, "film_atoms": 12, "film_atoms_near_the_least": 6, "near_means_within_angstrom": 0.35}, "Os–Al": {"least_angstrom": 3.11, "mean_angstrom": 3.48, "film_atoms": 12, "film_atoms_near_the_least": 6, "near_means_within_angstrom": 0.35}}, "in_the_top_angstrom_of_a_cell_of_the_bare_face": "4 O, 2 Si and 2 Al", "area_angstrom2": 75.2, "film_principal_strains": [0.0095, -0.0381], "angle_as_laid_between_film_shortest_in_plane_bond_and_face_shortest_repeat_degrees": 0.0, "k_mesh": [3, 3, 1], "electron_barrier_with_HSE06_edges_eV": 3.01, "ceramic_HSE06_gap_on_its_mesh_eV": 6.85, "barrier_range_over_the_middle_atoms_eV": 0.6, "barrier_definition": "The bulk's HSE06 conduction edge, lined up on the electrostatic potential at the slab's middle atoms, less the slab's r²SCAN+rVV10 Fermi level. The range is the span of those atoms' line-ups. That span is between single sites of a thin, relaxed slab, and isn't the mean's error. In 173 test designs the innermost atoms alone moved the mean by at most about 0.25 eV.", "bulk_HSE06_and_r2SCAN_edges_seconds_on_16_CPUs": 148, "crystals": ["Al₂SiO₅ is indexed in Pnnm, with a = 7.768 Å, b = 7.879 Å, c = 5.551 Å, as DFT relaxed it. It started from the Crystallography Open Database's entry 2101671, which PET-MAD relaxed first."], "structure_relaxed_by_PET_MAD": {"cell_angstrom": [[0.0, 7.879, 0.0], [-9.548, 0.0, 0.0], [0.0, 0.0, 28.133]], "elements": ["O", "O", "O", "O", "Si", "Si", "Al", "Al", "Al", "Al", "O", "O", "O", "O", "O", "O", "O", "O", "O", "O", "O", "O", "Al", "Al", "Al", "Al", "Si", "Si", "O", "O", "O", "O", "O", "O", "O", "O", "Si", "Si", "Al", "Al", "Al", "Al", "O", "O", "O", "O", "O", "O", "O", "O", "O", "O", "O", "O", "Al", "Al", "Al", "Al", "Si", "Si", "O", "O", "O", "O", "Os", "Os", "Os", "Os", "Os", "Os", "Os", "Os", "Os", "Os", "Os", "Os", "Os", "Os", "Os", "Os", "Os", "Os", "Os", "Os", "Os", "Os", "Os", "Os", "Os", "Os", "Os", "Os", "Os", "Os", "Os", "Os", "Os", "Os", "Os", "Os", "Os", "Os", "Os", "Os", "Os", "Os", "Os", "Os", "Os", "Os", "Os", "Os"], "positions_angstrom": [[-2.531, 2.836, 5.5], [-7.305, 1.103, 5.501], [-9.317, 2.972, 5.743], [-4.543, 0.967, 5.743], [-8.151, 2.102, 6.405], [-3.377, 1.837, 6.405], [-6.015, 0.348, 6.413], [-1.241, 3.59, 6.412], [-2.513, 6.768, 7.293], [-7.286, 5.05, 7.292], [-7.08, 3.266, 6.986], [-2.306, 0.673, 6.986], [-6.903, 6.795, 7.153], [-2.129, 5.022, 7.153], [-4.192, 6.745, 7.666], [-8.966, 5.073, 7.666], [-8.707, 1.139, 7.701], [-3.933, 2.8, 7.701], [-6.07, 1.129, 8.038], [-1.296, 2.809, 8.038], [-5.854, 4.717, 8.269], [-1.08, 7.101, 8.269], [-5.653, 2.854, 8.237], [-0.879, 1.085, 8.238], [-7.319, 0.048, 8.715], [-2.545, 3.891, 8.714], [-4.902, 5.906, 8.825], [-0.128, 5.912, 8.825], [-3.765, 5.032, 9.601], [-8.539, 6.787, 9.601], [-5.779, 6.835, 9.797], [-1.005, 4.984, 9.798], [-0.832, 1.064, 10.11], [-5.607, 2.874, 10.11], [-2.846, 2.813, 10.311], [-7.62, 1.124, 10.312], [-1.706, 1.977, 11.143], [-6.48, 1.961, 11.144], [-8.931, 7.91, 11.082], [-4.156, 3.907, 11.081], [-0.983, 5.014, 11.61], [-5.756, 6.804, 11.609], [-0.804, 3.167, 11.794], [-5.578, 0.771, 11.795], [-5.432, 5.03, 11.772], [-0.658, 6.788, 11.774], [-7.534, 6.857, 12.018], [-2.762, 4.96, 12.017], [-2.377, 1.055, 12.364], [-7.15, 2.883, 12.366], [-9.276, 1.102, 12.59], [-4.5, 2.836, 12.589], [-9.043, 4.713, 12.809], [-4.268, 7.105, 12.812], [-8.915, 2.835, 12.93], [-4.139, 1.103, 12.927], [-0.955, 7.789, 13.279], [-5.729, 4.029, 13.273], [-3.355, 5.828, 13.263], [-8.129, 5.987, 13.262], [-6.821, 5.378, 14.01], [-2.044, 6.432, 14.009], [-9.066, 6.981, 14.127], [-4.294, 4.833, 14.125], [-9.15, 7.208, 16.161], [-11.62, 8.579, 16.138], [-4.424, 7.267, 16.19], [-6.755, 8.534, 16.163], [-9.185, 9.86, 16.105], [-11.53, 11.153, 16.161], [-4.411, 9.829, 16.105], [-6.847, 11.108, 16.137], [-9.198, 12.422, 16.188], [-11.552, 5.941, 16.142], [-4.378, 12.481, 16.16], [-6.778, 5.869, 16.141], [-7.608, 7.209, 18.255], [-10.008, 8.528, 18.258], [-12.388, 7.221, 18.272], [-5.225, 8.542, 18.272], [-7.618, 9.834, 18.274], [-9.999, 11.144, 18.27], [-12.392, 9.853, 18.274], [-5.235, 11.158, 18.259], [-7.614, 12.465, 18.271], [-10.007, 5.909, 18.265], [-12.382, 12.477, 18.256], [-5.232, 5.897, 18.264], [-9.199, 7.216, 20.478], [-11.586, 8.529, 20.478], [-4.425, 7.216, 20.478], [-6.812, 8.529, 20.478], [-9.199, 9.842, 20.478], [-11.586, 11.156, 20.478], [-4.425, 9.842, 20.478], [-6.812, 11.156, 20.478], [-9.199, 12.469, 20.478], [-11.586, 5.903, 20.478], [-4.425, 12.469, 20.478], [-6.812, 5.903, 20.478], [-7.607, 7.216, 22.633], [-9.994, 8.529, 22.633], [-12.381, 7.216, 22.633], [-5.22, 8.529, 22.633], [-7.607, 9.842, 22.633], [-9.994, 11.156, 22.633], [-12.381, 9.842, 22.633], [-5.22, 11.156, 22.633], [-7.607, 12.469, 22.633], [-9.994, 5.903, 22.633], [-12.381, 12.469, 22.633], [-5.22, 5.903, 22.633]]}, "structure_relaxed_by_DFT": {"cell_angstrom": [[0.0, 7.879, 0.0], [-9.548, 0.0, 0.0], [0.0, 0.0, 28.133]], "elements": ["O", "O", "O", "O", "Si", "Si", "Al", "Al", "Al", "Al", "O", "O", "O", "O", "O", "O", "O", "O", "O", "O", "O", "O", "Al", "Al", "Al", "Al", "Si", "Si", "O", "O", "O", "O", "O", "O", "O", "O", "Si", "Si", "Al", "Al", "Al", "Al", "O", "O", "O", "O", "O", "O", "O", "O", "O", "O", "O", "O", "Al", "Al", "Al", "Al", "Si", "Si", "O", "O", "O", "O", "Os", "Os", "Os", "Os", "Os", "Os", "Os", "Os", "Os", "Os", "Os", "Os", "Os", "Os", "Os", "Os", "Os", "Os", "Os", "Os", "Os", "Os", "Os", "Os", "Os", "Os", "Os", "Os", "Os", "Os", "Os", "Os", "Os", "Os", "Os", "Os", "Os", "Os", "Os", "Os", "Os", "Os", "Os", "Os", "Os", "Os", "Os", "Os"], "positions_angstrom": [[-2.531, 2.836, 5.5], [-7.305, 1.103, 5.501], [-9.317, 2.972, 5.743], [-4.543, 0.967, 5.743], [-8.151, 2.102, 6.405], [-3.377, 1.837, 6.405], [-6.015, 0.348, 6.413], [-1.241, 3.59, 6.412], [-2.513, 6.768, 7.293], [-7.286, 5.05, 7.292], [-7.08, 3.266, 6.986], [-2.306, 0.673, 6.986], [-6.903, 6.795, 7.153], [-2.129, 5.022, 7.153], [-4.192, 6.745, 7.666], [-8.966, 5.073, 7.666], [-8.707, 1.139, 7.701], [-3.933, 2.8, 7.701], [-6.07, 1.129, 8.038], [-1.296, 2.809, 8.038], [-5.854, 4.717, 8.269], [-1.08, 7.101, 8.269], [-5.653, 2.854, 8.237], [-0.879, 1.085, 8.238], [-7.319, 0.048, 8.715], [-2.545, 3.891, 8.714], [-4.902, 5.906, 8.825], [-0.128, 5.912, 8.825], [-3.765, 5.032, 9.601], [-8.539, 6.787, 9.601], [-5.779, 6.835, 9.797], [-1.005, 4.984, 9.798], [-0.842, 1.068, 10.091], [-5.616, 2.87, 10.091], [-2.859, 2.811, 10.289], [-7.632, 1.126, 10.29], [-1.72, 1.975, 11.131], [-6.493, 1.962, 11.132], [-8.938, 7.913, 11.083], [-4.164, 3.903, 11.082], [-0.987, 5.015, 11.61], [-5.761, 6.8, 11.61], [-0.824, 3.166, 11.785], [-5.597, 0.77, 11.786], [-5.438, 5.028, 11.761], [-0.664, 6.786, 11.762], [-7.54, 6.867, 11.994], [-2.766, 4.946, 11.994], [-2.399, 1.047, 12.331], [-7.173, 2.889, 12.332], [-9.291, 1.101, 12.564], [-4.517, 2.835, 12.563], [-9.047, 4.716, 12.774], [-4.272, 7.098, 12.774], [-8.932, 2.831, 12.916], [-4.158, 1.104, 12.914], [-0.977, 7.793, 13.264], [-5.751, 4.021, 13.262], [-3.368, 5.821, 13.223], [-8.141, 5.993, 13.223], [-6.836, 5.392, 13.98], [-2.062, 6.42, 13.98], [-9.075, 6.973, 14.1], [-4.302, 4.84, 14.099], [-9.154, 7.21, 16.125], [-11.6, 8.568, 16.072], [-4.434, 7.26, 16.122], [-6.751, 8.535, 16.099], [-9.183, 9.853, 16.032], [-11.526, 11.148, 16.099], [-4.41, 9.83, 16.031], [-6.826, 11.115, 16.073], [-9.208, 12.423, 16.121], [-11.549, 5.924, 16.101], [-4.38, 12.472, 16.125], [-6.775, 5.88, 16.101], [-7.597, 7.217, 18.194], [-10.002, 8.529, 18.201], [-12.38, 7.218, 18.212], [-5.212, 8.534, 18.179], [-7.602, 9.84, 18.198], [-9.986, 11.148, 18.179], [-12.376, 9.842, 18.198], [-5.228, 11.153, 18.2], [-7.606, 12.464, 18.212], [-9.987, 5.904, 18.201], [-12.371, 12.465, 18.194], [-5.213, 5.899, 18.201], [-9.176, 7.215, 20.358], [-11.563, 8.528, 20.358], [-4.402, 7.215, 20.358], [-6.789, 8.528, 20.358], [-9.176, 9.842, 20.358], [-11.563, 11.155, 20.358], [-4.402, 9.842, 20.358], [-6.789, 11.155, 20.358], [-9.176, 12.468, 20.358], [-11.563, 5.902, 20.358], [-4.402, 12.468, 20.358], [-6.789, 5.902, 20.358], [-7.585, 7.215, 22.514], [-9.972, 8.528, 22.514], [-12.358, 7.215, 22.514], [-5.198, 8.528, 22.514], [-7.585, 9.842, 22.514], [-9.972, 11.155, 22.514], [-12.358, 9.842, 22.514], [-5.198, 11.155, 22.514], [-7.585, 12.468, 22.514], [-9.972, 5.902, 22.514], [-12.358, 12.468, 22.514], [-5.198, 5.902, 22.514]]}, "run_times": ["search of a film's placings with PET-MAD (112 atoms): 82 s on 16 vCPUs (AMD EPYC).", "r²SCAN+rVV10 relaxation of a slab, 5 runs (48 to 112 atoms): 36 to 173 s each on 16 vCPUs (AMD EPYC, Intel Xeon).", "r²SCAN+rVV10 levels of a slab (112 atoms): 52 s on 16 vCPUs (AMD EPYC)."]}